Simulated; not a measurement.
{"formula": "Ba2MgPd4Ga3", "space_group": "P-4m2", "property": "plasma frequency and Fermi velocity", "method": {"name": "r²SCAN", "program": "The DFT code and BoltzTraP2 26.3.1", "known_error": "In our tests on 28 metals, its plasma frequencies missed the measured ones by 13% in the median and were mostly too high, most of all in the magnets Fe and FeSn, at 1.7 and 2.6 times the measured."}, "notes": ["BoltzTraP2 interpolated the bands from 234 irreducible k-points. The sums over the Fermi surface are at 300 K, without spin–orbit coupling. The plasma frequency is Drude's, unscreened. All electrons are taken to have one mean free path λ, which isn't calculated. Correlations that make electrons heavier are left out."], "structure": {"cell": {"a": 4.506, "c": 10.676}, "sites": [["Ba", "2g", 0, 0.5, 0.2578], ["Mg", "1a", 0, 0, 0], ["Pd", "1c", 0.5, 0.5, 0.5], ["Pd", "1d", 0, 0, 0.5], ["Pd", "2g", 0, 0.5, 0.8651], ["Ga", "1b", 0.5, 0.5, 0], ["Ga", "2g", 0, 0.5, 0.6132]], "relaxed_in": "r²SCAN", "starting_structure": "a calculated one from the Alexandria database"}, "values": {"plasma_frequency_eV": 4.52, "rms_fermi_velocity_1e5_m_per_s": 5.96, "resistivity_times_mean_free_path_1e-16_ohm_m2": 14.9, "lowest_plasma_frequency_eV": 3.87, "highest_plasma_frequency_eV": 4.81, "resistivity_times_mean_free_path_along_best_axis_1e-16_ohm_m2": 12.8, "resistivity_times_mean_free_path_along_worst_axis_1e-16_ohm_m2": 22.4}, "ground_state": {"method": "r²SCAN", "program": "dft", "energy_above_hull_meV_per_atom": 43, "magnetic_order": "none"}, "notes_on_the_results": {"notes": ["The plasma frequency is 4.81 eV in the ab plane and 3.87 along c, with a root mean square of 4.52. On their own k-mesh, these sums have 0.48 states per eV and atom at the Fermi level.", "The resistivity times λ is 12.8 × 10⁻¹⁶ Ω m² in the ab plane and 22.4 along c, with a harmonic mean of 14.9."]}, "run_times": {"this_property": ["r²SCAN single point with band energies (10 atoms, 196 k-points, bands at 42 k-points): 26 s on 4 vCPUs (AMD EPYC).", "r²SCAN single point with band energies, 4 runs (10 atoms, 196 k-points): from 14 s (bands at 105 k-points) to 50 s (bands at 320 k-points) on 16 vCPUs (AMD EPYC), summing to 1.9 min.", "BoltzTraP2, band interpolation and Boltzmann transport, 3 runs (10 atoms, 9 bands): from 5 s (42 irreducible k-points) to 6 s (234 irreducible k-points) on 4 vCPUs (AMD EPYC), summing to 17 s.", "Together these used 34 vCPU-minutes."]}}